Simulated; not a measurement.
{"formula": "AlTaO4", "space_group": "I4_1md", "property": "relaxed structure and formation energy", "method": {"name": "r²SCAN", "program": "dft", "known_error": "On oxides and halides in our tests, it missed measured formation enthalpies by 0.07 eV per atom and volumes by 1% on average. Its competing phases and elements may have used any of our builds. Put on one zero, their energies agreed within 0.13 meV per atom in nine of ten, but about one magnetic run in fifty ended in another state."}, "notes": ["A learned potential took the relaxation's first steps, and DFT finished it. No distortion of lower symmetry was looked for, except any that an order of spins or orbitals brings, so the crystal may be unstable against one.", "The values with spin–orbit coupling rest on a further run, with no atom moved. All the others leave it out.", "The hull is built from a list of measured and predicted phases of these elements, in the same method. Most of those were relaxed by a learned potential and then loosely by DFT, which in a few left the potential's cell as it was.", "In our tests the cohesive energies of 22 transition metals missed by 0.4 eV per atom on average, and a compound carries its elements' errors in proportion.", "A label such as O1 counts that element's sites, in the structure's order.", "The formation energy is relative to fcc Al, bcc Ta and O₂ molecules.", "In a wide-gap oxide of Ti, V, Nb, Ta, Mo or W, the gap in r²SCAN is typically 0 to 15% below the measured edge of absorption, by our tests."], "structure": {"cell": {"a": 6.468, "c": 5.914}, "sites": [["Al", "4a", 0, 0, 0], ["Ta", "4a", 0, 0, 0.4895], ["O", "8b", 0, 0.1941, 0.7623], ["O", "8b", 0, 0.1997, 0.2486]], "relaxed_in": "r²SCAN", "before_relaxation": {"source": "a calculated one from the Alexandria database", "space_group": "I4_1md", "cell": {"a": 6.535, "c": 5.962}, "sites": [["Al", "4a", 0, 0, 0], ["Ta", "4a", 0, 0, 0.49], ["O", "8b", 0, 0.1939, 0.7625], ["O", "8b", 0, 0.1997, 0.2495]]}}, "values": {"formation_energy_eV_per_atom": -3.167, "energy_above_hull_meV_per_atom": 42, "cohesive_energy_eV_per_atom": 6.99, "band_gap_eV": 3.22, "gap_is_direct": true, "least_direct_gap_eV": 3.22, "density_g_per_cm3": 7.3, "volume_Å3_per_atom": 10.31, "magnetic_order": "none", "formation_energy_with_spin_orbit_eV_per_atom": -3.165, "band_gap_with_spin_orbit_eV": 3.19, "least_direct_gap_with_spin_orbit_eV": 3.19, "dimensions_of_bonding": 3, "is_polar": true, "nearest_neighbours_Å": {"Al–O": 1.88, "Ta–O": 1.92}, "neighbours": {"Al": "6 O (2 at 1.88, 2 at 1.94 and 2 at 1.96 Å) [AlO₆ octahedron, angles 83 to 97°]", "Ta": "6 O (2 at 1.92, 2 at 1.98 and 2 at 2.04 Å) [TaO₆ octahedron, angles 76 to 100°]", "O1": "1 Al at 1.88 Å and 2 Ta at 1.98 and 2.04 Å", "O2": "1 Ta at 1.92 Å and 2 Al at 1.94 and 1.96 Å"}, "shortest_distances_of_other_pairs_Å": {"Al–Ta": 2.89, "Al–Al": 3.56, "Ta–Ta": 3.56}, "lowest_mixture_of_other_formulas": [{"formula": "Ta2O5", "space_group": "C2/c", "share_of_atoms": 0.583, "formation_energy_eV_per_atom": -3.09, "structure_is_by_analogy": true}, {"formula": "Al2O3", "space_group": "R-3c", "share_of_atoms": 0.417, "formation_energy_eV_per_atom": -3.308, "structure_is_from": "the Materials Project"}], "energy_above_that_mixture_meV_per_atom": 14}, "measured": ["Measured on AlTaO4 (alumotantite, Pbcn): density 7.47 g/cm³.", "Measured on TaAlO4 (C2/m): volume 11.73 Å³/atom (diffraction)."], "notes_on_the_results": {"notes": ["Through its 6 O, Al shares edges with 2 Ta, and corners with 4 Al (Al–O–Al 132°) and 4 Ta. Through its 6 O, Ta shares edges with 2 Al, and corners with 4 Al and 4 Ta (Ta–O–Ta 124°).", "The crystal lies 42 meV per atom above another structure of this formula, a measured one (COD 9004254) in space group Pbcn. That structure has a formation energy of −3.209 eV per atom and 10.0 Å³ per atom, and is listed with 24 atoms in its primitive cell. On its own mesh of k-points, that structure's gap is 3.9 eV in r²SCAN.", "No moments survive from a start with parallel spins.", "The band gap is direct, at Γ."]}, "run_times": {"relaxation_and_ground_state": ["The learned potential PET-MAD, first guess at the structure, which DFT may not use (12 atoms): 9 s on 4 vCPUs (AMD EPYC).", "r²SCAN single point, 3 runs (12 atoms): from 6 s (45 k-points) to 10 s (7×7×7 k-mesh) on 4 vCPUs (AMD EPYC), summing to 23 s.", "r²SCAN relaxation (12 atoms, 72 k-points, 6 steps): 8 s on 4 vCPUs (AMD EPYC).", "r²SCAN single point with band energies, 2 runs (12 atoms, 72 k-points): 6 s (bands at 3 k-points) and 11 s (bands at 59 k-points) on 4 vCPUs (AMD EPYC).", "r²SCAN+SOC single point with band energies (12 atoms, 45 k-points, bands at 8 k-points): 13 s on 4 vCPUs (AMD EPYC).", "Together these used 4.7 vCPU-minutes."]}}